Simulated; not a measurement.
{"property": "capture of carriers at a defect's level", "host": "wurtzite GaN", "formula": "GaN", "space_group": "P6_3mc", "defect": "Ge on a site of Ga next to a vacancy of Ga", "symbol": "Ge_Ga–v_Ga", "level": "(0/-1)", "series": ["Capture at the levels of Ge_Ga–v_Ga in wurtzite GaN", "Capture at the (0/-1) level of Ge_Ga in wurtzite GaN, alone and with a neighbouring defect", "Capture at the (0/-1) level of v_Ga in wurtzite GaN, alone and with a neighbouring defect"], "method": "Every value is calculated by DFT, and not measured, in our plane-wave PAW DFT code. Each is under its method's name: the screened hybrid HSE06; DD-r²SCAN, which is r²SCAN with a share of 1/ε∞ = 0.184 of unscreened exact exchange; the middle-range hybrid HISS; or plain r²SCAN, whose gap is too narrow. The cell has 156 sites, on r²SCAN's lattice, with one mean-value k-point and smooth cutoffs centred on 480 eV (HSE06 and HISS) and 510 eV (DD-r²SCAN and r²SCAN). Each charge's start came from a search of many sites, shapes and spins in r²SCAN and HSE06, on an earlier build. HSE06 relaxed those starts. To find two states that a downhill path joins, one charge's structure is then given the other charge and relaxed. Each method relaxed both states at those spins, and followed each along the line through the minima, with closed shells kept unpolarised. Lower electronic states were searched for at both minima's structures, and not at the other points. The points take a looser SCF tolerance than the default, which moved a test's energy by under 0.2 meV. Where the carrier leaves its orbital on the defect, the difference of the two curves is extended as a straight line. Levels have Kumagai and Oba's correction (Phys. Rev. B 89, 195205), and count from that method's own band edges. The ions beyond the cell are added, as a second vibration that a point charge displaces, to the relaxation energies, Huang–Rhys factors, light, barriers and cross-sections. Cross-sections follow Alkauskas, Yan and Van de Walle (Phys. Rev. B 90, 075202), on each method's anharmonic curves. All take HSE06's electron–phonon coupling with the bands within 26 meV of the edge, uncorrected for the cell's charge, and a point charge's Sommerfeld factor at HSE06's harmonic mean mass. That analysis is by our own code. There is no spin–orbit coupling, dispersion term, vibrational entropy or narrowing of the gap by vibrations.", "lab_check": {"result": "This kind missed most of the marks that were set before it was compared with measurements. Only its levels passed. The figures are HSE06's, mostly for Si, Ge and GaN, and no gate oxide or silicon nitride was checked.", "levels": "Passed in HSE06 and DD-r²SCAN, and missed in the other two. 55 of 57 were found, and missed by 0.13 eV on average (10% of the gap), and by up to 0.67. DD-r²SCAN's missed by 0.13, HISS's by 0.18 and r²SCAN's by 0.28. Differences within a host missed by 0.14 eV, which is 90% of their mean size, though those over 0.2 eV had the right sign in 93% of pairs. The only three in oxides (Ga₂O₃ and ZnO) were all about 0.4 eV too shallow (34 to 71% of their depth). HSE06's gaps of GaN and AlN are 8% too narrow, and the other hybrids' 5 to 16% too wide. Oxides' gaps may be further off.", "relaxation_energies": "Missed. 20 were too large by 0.17 eV on average (53% of the measured mean), as an offset and not a factor, and the other hybrids' were larger still. In GaN about 0.07 eV of that comes from how the measured ones are defined. Changes within a host were good to 28%, and those over 0.1 eV had the right sign in 96% of pairs. Ten phonon energies were 37% too low, largely as they leave out the ions beyond the cell.", "light": "Missed. All 16 energies were too low, by 0.45 eV on average (17%; DD-r²SCAN's missed by 12% and HISS's by 11%) and by up to 1.3 in ZnO, though changes over 0.2 eV within a host all had the right sign. Ten widths in GaN were within 11% on average, but their order was unreliable.", "cross_sections": "Missed badly. 30 of 44 got a value. The 16 that release under three times their relaxation energy were off by a median factor of 10, and by up to 10⁵. The other 14 were off by a median factor of about 6,000, and by up to 10¹⁰ or more, nearly all too low, as were all 7 at attractive centres.", "barriers": "Missed. The cross-sections' own had a value for only 11, which missed by 0.02 eV on average, or as much as their size. Of the 16 classical barriers on the curves, 8 were under 0.1 eV, and the rest were 0.12 to 2.3 eV. So a high barrier or a small cross-section here doesn't show that the real capture is slow."}, "known_error": "A random sample, of 69 levels of 25 defects, was repeated in HSE06 in a cell about twice as large, at one k-point. In gaps over 2 eV the levels moved by 0.3% of the gap on average, the relaxation energies by 1.5% of their mean and the barriers by 5% of theirs. In narrower gaps those were 1.3%, 7% and 27%, the last mostly in a few cases. Cross-sections typically moved under twofold, but at worst by over 10⁵ (in Ge). By the later, fuller set of those repeats, about one in nine distances between the minima, and one in seven Huang–Rhys factors, moved by 10% or more. Searching 26 crossings in all coordinates changed their barriers by about 20% of their mean, and lowered 5 by over 0.1 eV. In a small cell, VASP's HSE06 repeated 172 sums of the two relaxation energies to 0.3% of their mean in the wider gaps, and to 0.5% in the narrower. In one more it ended in another electronic state, and was 55% higher. A barrier that rests on an extended curve is rough. Searching 61 defects again, with three times the random moves, found a lower state at 7 of their 183 stable charges (4%).", "definitions": "Q is the mass-weighted distance along the straight line from the higher charge's minimum (x = 0) to the lower's (x = 1). A charge's relaxation energy is its energy at the other's structure above its own minimum. Its phonon energy is from the cell's curvature along Q about that minimum, and its Huang–Rhys factor counts the phonons in its relaxation. A barrier on the curves is the least classical energy at which the two states meet, with the carrier at its band's edge. Tunnelling or a crossing off the line can make a real activation energy far lower, and a repulsive centre's field adds to it. Marcus's is (released − λ)²/4λ, for the mean relaxation energy λ, where the two are within twofold. A capture is inverted if it releases more than the final charge's relaxation energy. Light's energies are vertical ones, between the level and that band's edge. They're given where they lie in the gap and both charges keep the carrier on the defect, and don't show that it glows. A width is at half height, for a Gaussian. It takes one vibration along the line for all those in the cell, and so is narrower than they would give wherever soft and stiff ones both take part. A cross-section is for direct capture by many phonons alone, into one final structure, and is the coefficient over √(3kT/m), with the density-of-states mass. It leaves out capture through excited or hydrogen-like states, other vibrations, Auger capture and light, so a real one can be far larger. The carrier is taken to be in its band, though many oxides trap holes by themselves. A host's atom between the sites, with an empty site beside it, has sometimes just swung aside by about 1 Å, with its bonds whole. A small v is a vacancy.", "notes_with_values_in_HSE06_unless_they_name_another_method": ["Some of these results are doubtful; see the notes after them."], "band_gap_eV": {"HSE06": 3.21, "DD-r²SCAN": 3.69, "HISS": 4.06, "r²SCAN": 2.36}, "level_above_valence_band_eV": {"HSE06": 1.46, "DD-r²SCAN": 1.76, "HISS": 1.89, "r²SCAN": 1.0}, "distance_between_the_minima_u½Å": {"HSE06": 1.66, "DD-r²SCAN": 1.68, "HISS": 1.71, "r²SCAN": 1.33}, "longest_move_of_an_atom_Å": {"HSE06": 0.11, "DD-r²SCAN": 0.11, "HISS": 0.11, "r²SCAN": 0.09}, "part_of_each_relaxation_energy_from_ions_beyond_the_cell_eV": 0.14, "states": [{"charge": 0, "net_spin_μB": 2, "structure_in_HSE06": "One Ge lies on a 4-fold site of Ga, with 4 N at 1.79 to 1.91 Å. A 4-fold site of Ga is empty, 3.16 Å from the Ge.", "relaxation_energy_eV": {"HSE06": 0.51, "DD-r²SCAN": 0.58, "HISS": 0.7, "r²SCAN": 0.37}, "phonon_energy_meV": {"HSE06": 36, "DD-r²SCAN": 37, "HISS": 39, "r²SCAN": 33}, "Huang_Rhys_factor": {"HSE06": 12.0, "DD-r²SCAN": 13.0, "HISS": 16.0, "r²SCAN": 8.4}}, {"charge": -1, "net_spin_μB": 1, "structure_in_HSE06": "One Ge lies on a 4-fold site of Ga, with 4 N at 1.79 to 1.91 Å. A 4-fold site of Ga is empty, 3.16 Å from the Ge.", "relaxation_energy_eV": {"HSE06": 0.6, "DD-r²SCAN": 0.65, "HISS": 0.74, "r²SCAN": 0.38}, "phonon_energy_meV": {"HSE06": 39, "DD-r²SCAN": 40, "HISS": 42, "r²SCAN": 37}, "Huang_Rhys_factor": {"HSE06": 13.0, "DD-r²SCAN": 14.0, "HISS": 16.0, "r²SCAN": 7.8}}], "electron_capture": {"reaction": "Ge_Ga–v_Ga(0) + e⁻ → Ge_Ga–v_Ga(-1)", "centre": "neutral", "energy_released_eV": {"HSE06": 1.75, "DD-r²SCAN": 1.93, "HISS": 2.17, "r²SCAN": 1.36}, "barrier_rests_on_an_extended_curve_in": "HSE06, DD-r²SCAN, HISS and r²SCAN", "Marcus's_barrier_eV": {"HSE06": 0.65, "DD-r²SCAN": 0.71, "HISS": 0.73, "r²SCAN": 0.66}, "emitted_light_eV": {"HSE06": 1.15, "DD-r²SCAN": 1.28, "HISS": 1.43, "r²SCAN": 0.99}, "its_width_at_0_K_eV": {"HSE06": 0.37, "DD-r²SCAN": 0.42, "HISS": 0.45, "r²SCAN": 0.32}, "absorbed_light_that_frees_the_carrier_eV": {"HSE06": 2.26, "DD-r²SCAN": 2.51, "HISS": 2.86, "r²SCAN": 1.73}, "direct_multiphonon_cross_section_at_300_K_cm²": {"HSE06": 1.1e-22, "DD-r²SCAN": 9.8e-23, "HISS": 2.4e-23, "r²SCAN": 2e-22}, "its_range_among_the_hybrids_in_decades": 0.7, "in_HSE06": {"coupling_eV_per_u½Å": 0.0029, "coupling_taken_at": "Ge_Ga–v_Ga(-1)", "Sommerfeld_factor_at_300_K": 1.0, "coefficient_at_300_K_cm³_per_s": 2.7e-15, "cross_section_cm²": {"150 K": 3.2e-23, "450 K": 4.9e-22}, "its_activation_energy_near_300_K_eV": 0.08}}, "hole_capture": {"reaction": "Ge_Ga–v_Ga(-1) + h⁺ → Ge_Ga–v_Ga(0)", "centre": "attractive", "energy_released_eV": {"HSE06": 1.46, "DD-r²SCAN": 1.76, "HISS": 1.89, "r²SCAN": 1.0}, "barrier_rests_on_an_extended_curve_in": "DD-r²SCAN and HISS", "barrier_on_the_curves_eV": {"HSE06": "not found, as the level stops moving"}, "Marcus's_barrier_eV": {"HSE06": 0.37, "DD-r²SCAN": 0.53, "HISS": 0.48, "r²SCAN": 0.27}, "emitted_light_eV": {"HSE06": 0.95, "DD-r²SCAN": 1.18, "HISS": 1.19, "r²SCAN": 0.64}, "its_width_at_0_K_eV": {"HSE06": 0.32, "HISS": 0.43, "r²SCAN": 0.33}, "absorbed_light_that_frees_the_carrier_eV": {"HSE06": 2.06, "DD-r²SCAN": 2.41, "HISS": 2.63, "r²SCAN": 1.38}, "doubts_on_the_cross_section": "An attractive centre often captures much faster through its hydrogen-like states.", "direct_multiphonon_cross_section_at_300_K_cm²": {"DD-r²SCAN": 6.9e-19, "HISS": 1.1e-18, "r²SCAN": 1.6e-16}, "its_range_among_the_hybrids_in_decades": 0.2, "in_HSE06": {"coupling_eV_per_u½Å": 0.024, "coupling_taken_at": "Ge_Ga–v_Ga(0)", "Sommerfeld_factor_at_300_K": 12.0}}, "agreement_between_methods": {"the_level_lies": {"in the gap's lower half": "HSE06, DD-r²SCAN, HISS and r²SCAN"}, "the_lower_barrier_on_the_curves_is": {"neither, within 0.05 eV or both too high": "DD-r²SCAN", "the hole's": "HISS and r²SCAN"}, "the_electron's_capture_is": {"inverted": "HSE06, DD-r²SCAN, HISS and r²SCAN"}, "the_hole's_capture_is": {"inverted": "HSE06, DD-r²SCAN, HISS and r²SCAN"}, "range_of_λ_among_the_hybrids_as_percent_of_its_mean": 26}, "atoms_in_HSE06": {"orbital_that_takes_the_carrier": "By Löwdin's projections at x = 0.5 and one k-point, which can make like atoms differ, it has 63% on N7 (mostly p) and 11% on N5 (mostly p), and 4% on the half of the atoms that is furthest from the defect.", "bonds_and_near_distances_that_change_most_Å_from_0_to_-1": ["N6–N7 3.599 → 3.515", "Ga3–N7 1.928 → 1.850", "Ga1–N7 1.921 → 1.848", "Ga2–N7 1.927 → 1.857", "N5–N1 3.417 → 3.481", "N5–N6 3.465 → 3.512", "N3–Ga1 1.965 → 2.006", "Ga2–N9 1.970 → 2.007", "Ga1–N8 1.962 → 1.996"], "shortest_distances_between_a_vacancy's_neighbours_Å": ["N–N 3.45 → 3.43 (3.18 in the perfect crystal)", "N–N 3.42 → 3.48 (3.18 in the perfect crystal)", "N–N 3.46 → 3.51 (3.18 in the perfect crystal)", "N–N 3.51 → 3.47 (3.18 in the perfect crystal)", "N–N 3.60 → 3.51 (3.18 in the perfect crystal)", "N–N 3.59 → 3.62 (3.18 in the perfect crystal)"], "columns": "atom | place at x = 0, in Å from the defect's middle | move to x = 1, in Å | moments at x = 0 and 1, in μB | Bader charges likewise", "nearest_atoms": ["Ge1 | 1.58 -0.01 -0.01 | -0.01 0.00 0.01 | 0.00 0.00 | 2.12 2.12", "N1 | 0.19 -0.96 -0.64 | 0.03 -0.01 -0.03 | 0.02 0.00 | -1.65 -1.65", "N2 | 1.61 1.78 -0.60 | 0.00 0.00 0.00 | 0.00 0.00 | -1.68 -1.68", "N3 | 1.61 0.01 1.89 | -0.01 0.00 0.00 | 0.00 0.00 | -1.68 -1.68", "N4 | 3.18 -0.87 -0.60 | 0.00 0.00 0.00 | 0.00 0.00 | -1.68 -1.68", "N5 | -1.61 1.94 -0.64 | 0.01 0.04 -0.04 | 0.08 0.02 | -1.62 -1.65", "N6 | -3.40 -1.02 -0.71 | -0.01 0.00 -0.01 | 0.74 0.75 | -1.22 -1.21", "N7 | -1.59 0.02 2.23 | -0.01 -0.01 -0.10 | 0.74 0.02 | -1.23 -1.66", "Ga1 | 0.04 -0.94 2.58 | -0.09 0.04 -0.02 | 0.02 0.00 | 1.70 1.69", "Ga2 | -1.59 1.91 2.60 | 0.00 -0.10 -0.03 | 0.02 0.00 | 1.70 1.69", "Ga3 | -3.23 -0.93 2.61 | 0.07 0.04 -0.01 | 0.03 0.00 | 1.70 1.69", "N8 | 0.02 -0.91 4.55 | 0.01 -0.01 0.02 | 0.03 0.00 | -1.68 -1.69", "N9 | -1.59 1.86 4.56 | 0.00 0.01 0.01 | 0.03 0.00 | -1.68 -1.69"]}, "curves_in_HSE06": {"columns": "x | Q in u½Å | the cell's energy in eV above its own minimum, of Ge_Ga–v_Ga(0) | of Ge_Ga–v_Ga(-1). Brackets mark a point that the curve leaves out, as one charge's electrons are changing their state there or before it, and a dash one that wasn't obtained.", "points": ["-2.48 | -4.10 | 2.588 | –", "-1.80 | -2.99 | 1.392 | –", "-1.17 | -1.94 | 0.598 | –", "-0.58 | -0.95 | 0.144 | (0.731)", "0.00 | 0.00 | 0.000 | 0.455", "0.25 | 0.41 | 0.027 | 0.269", "0.50 | 0.83 | 0.104 | 0.122", "0.75 | 1.24 | 0.225 | 0.031", "1.00 | 1.66 | 0.364 | 0.000", "1.53 | 2.54 | 0.667 | 0.146", "2.08 | 3.44 | (1.196) | 0.606", "2.63 | 4.35 | – | 1.404", "3.20 | 5.30 | – | 2.602"]}, "host_crystal": {"primitive_cell_Å": ["3.1839 0.0000 0.0000", "-1.5920 2.7574 0.0000", "0.0000 0.0000 5.1846"], "supercell_matrix": [[3, -1, 1], [-2, -3, 2], [1, -2, -2]], "nearest_image_Å": 12.6, "means_over_directions_in_r²SCAN": {"optical_permittivity": 5.43, "static_permittivity": 9.95, "mean_longitudinal_optical_phonon_meV": 91}, "masses_of_one_band_and_valley_in_HSE06": {"electron": {"density_of_states": 0.2, "harmonic_mean": 0.2}, "hole": {"density_of_states": 1.4, "harmonic_mean": 0.51}}}, "notes_on_the_results": {"notes_with_values_in_HSE06_unless_they_name_another_method": ["In HSE06 the level stops moving along the line before it reaches the valence band. An excited state, which an extended curve may follow, or other motions could still take it there, so this doesn't show that holes are captured slowly.", "In HSE06 the carrier moves to other atoms on the way to the valence band, and the curves follow it. Its first orbital might still reach the band.", "In DD-r²SCAN the carrier changes its orbital on the defect between the minima. The curves keep to one orbital, so barriers beyond that change are less sure."]}, "run_times": ["HSE06 relaxation and search for lower electronic states in our DFT code, 3 runs (155 atoms): 22 to 31 s each on one H100.", "HSE06 in our DFT code: both charges' relaxations, the points of both curves, and the searches for lower electronic states (155 atoms): 187 s on one H100.", "HSE06 relaxation of the perfect supercell, and band edges in the primitive cell, in our DFT code (156 atoms): 19 s on one H200.", "HSE06 electron–phonon couplings with the band edges in our DFT code (155 atoms): 155 s on one H100.", "DD-r²SCAN in our DFT code: both charges' relaxations, the points of both curves, and the searches for lower electronic states (155 atoms): 293 s on one H100.", "DD-r²SCAN relaxation of the perfect supercell, and band edges in the primitive cell, in our DFT code (156 atoms): 17 s on one H200.", "HISS in our DFT code: both charges' relaxations, the points of both curves, and the searches for lower electronic states (155 atoms): 292 s on one H100.", "HISS relaxation of the perfect supercell, and band edges in the primitive cell, in our DFT code (156 atoms): 28 s on one H200.", "r²SCAN in our DFT code: both charges' relaxations, the points of both curves, and the searches for lower electronic states (155 atoms): 1,129 s on 32 vCPUs (AMD EPYC 9755).", "r²SCAN relaxation of the perfect supercell, and band edges in the primitive cell, in our DFT code (156 atoms): 12 s on one H200."]}